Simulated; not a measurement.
{"material": "amorphous SiO₂/largely crystalline HfO₂ with an oxide layer of 50% Pb and 50% Ti", "family": "dipole layers between amorphous silica and largely crystalline hafnia", "design": {"dopant": "Ti", "codopant": "Pb", "share": 50}, "added_cations_1e14_per_cm2": {"Pb": 3.63, "Ti": 3.63}, "method": "Learned potentials made this structure. NEP89 quenched the two films, and PET-MAD relaxed them, and then, with every mass set to 25 u, melted the middle of the stack at 5000 K, held it at 3200 K for 4.5 ps, cooled it to 1400 K in 9 ps and then to 100 K, and relaxed it. r²SCAN at 500 eV (PAW, Γ point, dipole correction) then relaxed it for up to 12 steps, towards 0.12 eV/Å. Atoms tagged 0 stayed where the potentials put them, and those tagged 2 moved as one body. The undoped stacks' and crystalline oxides' values were calculated beforehand in the DFT code, with the same PAW files. A threshold shift is the vacuum step of a blank, which is the same stack with a layer of HfO₂, less this stack's.", "check_against_measurements": "This method missed its check: for six elements, differences between mean shifts were 0.32 V off, where 0.25 was allowed and predicting no change gives 0.44. That supports a large change's direction, and not its size. The other quantities are unchecked. No measured shift was compared for Pb. Measured with Ti alone, in other stacks: about +0.25 V for 1 nm of its oxide (Maeng et al., Applied Physics Letters 96, 082905, 2010).", "limits": "There is no silicon channel, gate metal or fixed charge, and the layer was put at the interface by hand. The potentials have no explicit long-range electrostatics. PET-MAD's energies favour large dipoles more than r²SCAN's do, so it probably exaggerates differences between layers. The slab's free faces can set its gap. The melt's height is fixed by an assumed volume for each oxide, which the added thickness mostly repeats.", "note": "This is one small glass. Its step scatters from glass to glass by 0.6 to 1.2 V, depending on the layer, so only the mean of many is a prediction. A state's shares are as the DFT code divides it among the atoms, and another division would give other shares.", "zero_of_the_shifts": "The blank only adds HfO₂ to HfO₂, which should shift nothing, yet its vacuum step lies 0.26 ± 0.05 V from that of the stack with no layer, for an unknown cause. So the zero of these shifts is unsure by about that much, and those from the blank were mostly more negative than the measured ones.", "threshold_shift_of_all_cells_V": {"mean": -0.456, "standard_error": 0.061, "cells": 127, "mean_from_the_stack_with_no_layer": -0.196}, "r2SCAN": {"vacuum_step_hafnia_less_silica_eV": -0.619, "slab_gap_eV": 2.672, "highest_filled_state_shares": {"Si": 0.0, "O": 0.95, "Hf": 0.05, "Pb": 0.0, "Ti": 0.0}, "lowest_empty_state_shares": {"Si": 0.01, "O": 0.2, "Hf": 0.0, "Pb": 0.01, "Ti": 0.78}, "threshold_shift_V": -0.785, "largest_force_left_eV_per_angstrom": 0.063, "dopants": {"Pb": {"effective_coordination_number": 4.05, "oxygen_bond_angstrom": 2.388, "share_of_its_oxygens_on_Si": 0.29, "share_of_its_oxygens_on_Hf": 0.5}, "Ti": {"effective_coordination_number": 4.07, "oxygen_bond_angstrom": 1.855, "share_of_its_oxygens_on_Si": 0.33, "share_of_its_oxygens_on_Hf": 0.33}}, "Si_O_Si_bridges": 44, "oxygens_on_one_Si": 8, "O_O_bonds": 0}, "structure_from_the_learned_potentials": {"cell_angstrom": [10.5, 10.5, 29.0], "elements": "Si O Si O O Si Si O Si O O O O Si O Si O O O O Si O Si O O Si Si Si O O O O Si O O Si O O O Si O O O Si O Si O O O O O O O Si Si O O O O O O O Si Si Si O Si O O Si O O O Hf O O O Hf Hf O Hf O O O O O O O O O O Hf O O O Hf O O O Hf O O O O O Hf O O O Hf O Hf O Hf Hf O Hf O O O O O Hf Hf O Hf Hf O O O Hf O Hf Hf O O Hf O O O Hf O Hf Hf Pb O Ti O O O Ti O Pb Ti O O Ti Pb O O O Pb O O", "tags": "00001100011011111111101000011110101011010100110101001100111000000000110012211121221212212221111111212211222122122122121112221111221221122122211111111111111111111111", "positions_angstrom": [[4.75, 7.036, 8.635], [2.42, 5.132, 5.889], [0.911, 1.338, 6.154], [9.968, 1.146, 5.385], [7.708, 9.332, 11.073], [7.238, 5.567, 9.297], [4.015, 5.354, 6.267], [6.361, 6.863, 8.845], [9.177, 10.267, 5.818], [10.415, 7.931, 10.04], [8.421, 1.063, 12.037], [8.077, 5.046, 7.988], [7.904, 3.319, 14.74], [3.095, 10.419, 9.676], [6.138, 4.555, 9.913], [0.345, 8.072, 11.645], [2.228, 3.938, 10.584], [10.182, 7.059, 12.624], [4.34, 0.623, 8.911], [2.072, 9.209, 9.162], [1.451, 4.718, 9.389], [4.184, 5.686, 7.876], [3.536, 8.089, 11.235], [8.884, 2.545, 8.1], [4.571, 6.675, 5.479], [6.017, 2.934, 6.242], [1.333, 4.062, 6.483], [7.584, 2.14, 11.142], [2.016, 7.966, 11.751], [6.7, 8.502, 13.621], [3.917, 9.627, 10.873], [9.097, 10.41, 7.458], [8.598, 4.65, 14.148], [2.568, 8.235, 5.498], [2.336, 1.235, 10.309], [8.727, 3.839, 7.127], [10.293, 9.624, 11.944], [6.812, 1.328, 9.922], [7.56, 3.459, 6.037], [9.227, 4.613, 11.066], [10.188, 4.301, 6.49], [6.611, 3.025, 12.072], [1.618, 2.688, 5.648], [0.97, 7.788, 8.851], [1.642, 6.309, 8.976], [9.026, 10.306, 11.164], [4.386, 8.223, 7.575], [8.633, 3.192, 10.544], [6.209, 0.022, 7.494], [9.623, 0.543, 9.833], [0.701, 8.116, 7.316], [10.209, 9.089, 5.298], [10.485, 4.762, 10.066], [2.969, 2.562, 11.05], [6.171, 10.5, 5.864], [0.667, 1.459, 7.754], [8.222, 5.816, 10.58], [4.497, 2.924, 10.739], [3.935, 7.129, 10.01], [5.818, 1.536, 5.403], [7.659, 10.104, 5.288], [1.819, 3.884, 8.004], [4.148, 8.184, 5.952], [5.887, 1.155, 8.604], [1.2, 8.951, 6.012], [4.926, 4.071, 5.85], [9.696, 1.158, 8.344], [5.078, 9.391, 5.363], [9.357, 4.409, 12.684], [5.543, 4.018, 11.324], [1.77, 10.483, 6.024], [5.759, 2.565, 7.813], [1.784, 6.124, 17.378], [4.321, 2.535, 23.288], [0.321, 9.539, 21.699], [9.636, 5.066, 19.01], [1.629, 2.973, 15.351], [5.363, 9.584, 19.626], [6.987, 7.785, 22.185], [1.567, 8.03, 19.986], [4.323, 6.034, 23.286], [3.178, 0.786, 23.709], [1.791, 0.772, 20.12], [5.62, 7.784, 23.657], [2.959, 0.167, 14.324], [0.323, 6.037, 21.699], [5.571, 9.538, 21.701], [9.644, 5.297, 15.235], [0.368, 4.285, 23.654], [8.097, 2.535, 21.896], [8.099, 6.035, 21.894], [10.404, 5.463, 17.203], [6.756, 7.809, 20.042], [2.615, 2.114, 17.625], [9.082, 9.287, 18.983], [5.493, 5.888, 19.602], [8.21, 2.486, 19.06], [5.614, 0.237, 15.184], [8.427, 4.285, 23.707], [2.582, 7.716, 18.258], [5.568, 2.536, 21.7], [3.179, 7.786, 23.708], [4.414, 3.938, 19.314], [6.518, 6.158, 18.012], [0.318, 2.534, 21.696], [9.572, 2.534, 23.284], [3.176, 4.286, 23.712], [7.306, 7.996, 16.178], [5.618, 4.284, 23.657], [9.575, 9.534, 23.287], [6.911, 0.587, 19.992], [9.572, 6.034, 23.284], [0.371, 0.786, 23.656], [6.709, 1.984, 15.685], [1.736, 4.285, 22.183], [2.849, 9.536, 21.897], [2.981, 2.4, 19.558], [5.571, 6.035, 21.7], [3.809, 8.619, 16.804], [8.1, 0.817, 16.445], [0.527, 0.56, 15.646], [8.429, 0.787, 23.712], [4.323, 9.536, 23.286], [6.986, 0.785, 22.186], [0.004, 3.362, 17.422], [0.518, 9.75, 19.493], [7.782, 7.723, 18.109], [4.949, 6.973, 14.907], [2.846, 2.536, 21.898], [2.85, 6.034, 21.897], [6.137, 2.594, 19.434], [5.619, 0.787, 23.658], [1.735, 0.785, 22.182], [5.578, 8.838, 15.861], [5.529, 0.415, 12.576], [8.098, 9.536, 21.903], [1.738, 7.785, 22.183], [4.516, 0.99, 19.518], [8.429, 7.782, 23.711], [0.37, 7.787, 23.655], [6.985, 4.285, 22.183], [1.565, 3.79, 19.951], [8.319, 0.569, 18.352], [10.096, 3.247, 19.444], [3.619, 3.848, 16.253], [2.97, 2.227, 12.645], [4.31, 1.16, 13.808], [5.156, 5.164, 12.394], [7.51, 5.875, 13.891], [9.516, 7.198, 17.278], [5.811, 6.61, 13.464], [4.792, 7.865, 12.259], [9.06, 7.696, 14.628], [6.154, 9.334, 12.12], [1.453, 9.309, 17.773], [10.314, 1.088, 18.537], [0.987, 1.926, 16.748], [1.76, 9.134, 15.44], [6.016, 2.546, 17.424], [6.792, 4.386, 20.132], [4.282, 7.692, 19.374], [0.866, 1.746, 13.625], [4.851, 2.628, 14.772], [6.407, 9.477, 17.918]]}, "structure_after_r2SCAN": {"cell_angstrom": [10.5, 10.5, 29.0], "elements": "Si O Si O O Si Si O Si O O O O Si O Si O O O O Si O Si O O Si Si Si O O O O Si O O Si O O O Si O O O Si O Si O O O O O O O Si Si O O O O O O O Si Si Si O Si O O Si O O O Hf O O O Hf Hf O Hf O O O O O O O O O O Hf O O O Hf O O O Hf O O O O O Hf O O O Hf O Hf O Hf Hf O Hf O O O O O Hf Hf O Hf Hf O O O Hf O Hf Hf O O Hf O O O Hf O Hf Hf Pb O Ti O O O Ti O Pb Ti O O Ti Pb O O O Pb O O", "tags": "00001100011011111111101000011110101011010100110101001100111000000000110012211121221212212221111111212211222122122122121112221111221221122122211111111111111111111111", "positions_angstrom": [[4.75, 7.036, 8.635], [2.42, 5.132, 5.889], [0.911, 1.338, 6.154], [9.968, 1.146, 5.385], [7.7, 9.306, 11.02], [7.242, 5.567, 9.29], [4.015, 5.354, 6.267], [6.361, 6.863, 8.845], [9.177, 10.267, 5.818], [10.382, 7.928, 10.005], [8.412, 1.041, 12.02], [8.077, 5.046, 7.988], [7.857, 3.238, 14.672], [3.073, 10.419, 9.661], [6.145, 4.545, 9.871], [0.295, 8.029, 11.612], [2.243, 3.962, 10.576], [10.138, 6.974, 12.547], [4.35, 0.591, 8.919], [2.056, 9.206, 9.141], [1.447, 4.72, 9.384], [4.184, 5.686, 7.876], [3.492, 8.089, 11.238], [8.884, 2.545, 8.1], [4.571, 6.675, 5.479], [6.017, 2.934, 6.242], [1.333, 4.062, 6.483], [7.576, 2.121, 11.127], [1.965, 7.933, 11.719], [6.689, 8.431, 13.552], [3.835, 9.641, 10.9], [9.097, 10.41, 7.458], [8.561, 4.569, 14.1], [2.568, 8.235, 5.498], [2.312, 1.257, 10.235], [8.727, 3.839, 7.127], [10.252, 9.577, 11.937], [6.831, 1.303, 9.901], [7.56, 3.459, 6.037], [9.222, 4.591, 11.052], [10.188, 4.301, 6.49], [6.569, 2.996, 12.03], [1.618, 2.688, 5.648], [0.97, 7.788, 8.851], [1.64, 6.31, 8.984], [9.006, 10.284, 11.141], [4.386, 8.223, 7.575], [8.613, 3.178, 10.523], [6.209, 0.022, 7.494], [9.633, 0.536, 9.831], [0.701, 8.116, 7.316], [10.209, 9.089, 5.298], [10.475, 4.729, 10.042], [2.98, 2.566, 10.979], [6.171, 10.5, 5.864], [0.667, 1.459, 7.754], [8.224, 5.804, 10.572], [4.498, 2.909, 10.608], [3.937, 7.162, 10.001], [5.818, 1.536, 5.403], [7.659, 10.104, 5.288], [1.819, 3.884, 8.004], [4.148, 8.184, 5.952], [5.887, 1.155, 8.604], [1.2, 8.951, 6.012], [4.926, 4.071, 5.85], [9.696, 1.158, 8.344], [5.078, 9.391, 5.363], [9.35, 4.342, 12.657], [5.521, 3.99, 11.257], [1.77, 10.483, 6.024], [5.759, 2.565, 7.813], [1.774, 5.973, 17.267], [4.267, 2.412, 23.137], [0.267, 9.416, 21.548], [9.6, 4.92, 18.923], [1.572, 2.883, 15.226], [5.301, 9.456, 19.495], [6.933, 7.662, 22.034], [1.519, 7.909, 19.833], [4.269, 5.911, 23.136], [3.124, 0.663, 23.559], [1.738, 0.652, 19.967], [5.566, 7.661, 23.506], [2.847, 0.148, 14.177], [0.269, 5.914, 21.548], [5.517, 9.415, 21.55], [9.607, 5.2, 15.185], [0.314, 4.162, 23.503], [8.043, 2.412, 21.745], [8.045, 5.912, 21.743], [10.375, 5.337, 17.137], [6.71, 7.701, 19.9], [2.574, 2.006, 17.485], [9.032, 9.175, 18.843], [5.438, 5.743, 19.452], [8.155, 2.357, 18.914], [5.509, 0.144, 15.086], [8.373, 4.162, 23.556], [2.535, 7.595, 18.12], [5.514, 2.413, 21.55], [3.125, 7.663, 23.558], [4.363, 3.834, 19.166], [6.472, 6.041, 17.869], [0.264, 2.411, 21.546], [9.518, 2.411, 23.133], [3.122, 4.163, 23.561], [7.299, 7.904, 16.064], [5.564, 4.161, 23.506], [9.521, 9.411, 23.137], [6.861, 0.459, 19.839], [9.518, 5.911, 23.134], [0.317, 0.663, 23.505], [6.65, 1.889, 15.576], [1.682, 4.162, 22.032], [2.795, 9.413, 21.746], [2.941, 2.275, 19.419], [5.517, 5.912, 21.549], [3.752, 8.539, 16.667], [8.009, 0.674, 16.299], [0.467, 0.446, 15.543], [8.375, 0.664, 23.561], [4.269, 9.413, 23.135], [6.932, 0.662, 22.035], [-0.057, 3.244, 17.298], [0.468, 9.629, 19.348], [7.741, 7.597, 17.996], [4.952, 6.865, 14.864], [2.792, 2.413, 21.748], [2.796, 5.911, 21.746], [6.097, 2.47, 19.302], [5.565, 0.664, 23.508], [1.681, 0.662, 22.031], [5.554, 8.758, 15.797], [5.558, 0.373, 12.512], [8.044, 9.413, 21.752], [1.684, 7.662, 22.032], [4.466, 0.859, 19.386], [8.375, 7.66, 23.56], [0.316, 7.664, 23.504], [6.931, 4.162, 22.032], [1.518, 3.65, 19.799], [8.272, 0.45, 18.206], [10.038, 3.092, 19.331], [3.532, 3.785, 16.146], [3.024, 2.208, 12.557], [4.279, 1.088, 13.718], [5.107, 5.137, 12.312], [7.482, 5.793, 13.826], [9.491, 7.071, 17.2], [5.796, 6.548, 13.41], [4.725, 7.861, 12.276], [9.066, 7.614, 14.601], [6.145, 9.282, 12.072], [1.399, 9.183, 17.63], [10.256, 0.969, 18.406], [0.938, 1.832, 16.614], [1.716, 9.046, 15.319], [5.949, 2.431, 17.297], [6.747, 4.266, 19.98], [4.23, 7.572, 19.225], [0.903, 1.594, 13.499], [4.81, 2.548, 14.673], [6.335, 9.342, 17.778]]}, "run_times": ["melt and quench of 2 cells with the learned potential PET-MAD, 64 runs (164 atoms): 3,334 to 6,077 s each on 4 vCPUs (AMD EPYC).", "r²SCAN relaxation, 127 runs (164 atoms): 115 to 1,108 s each on 16 vCPUs (AMD EPYC, Intel Xeon).", "HSE06 single point, 4 runs (164 atoms): 477 to 693 s each on 16 vCPUs (AMD EPYC)."]}